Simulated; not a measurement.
{"formula": "Zr4AlC2S", "space_group": "P-6m2", "property": "orbital make-up of the electronic states", "method": {"name": "r²SCAN, with Löwdin's projections of the states", "program": "our DFT code", "known_error": "In our tests on 61 crystals, our DFT code and VASP agreed within 0.05 eV on a centre and 1 point on a share nine times in ten, but another choice of orbitals often changes a share by 10 to 60% of itself, and typically moves a centre by 0.1 eV, or by 0.3 for an early metal's d and 0.7 for a metal's p."}, "notes": ["Our DFT code projects the states on free atoms' orbitals, made orthogonal by Löwdin's method, and our own script averages over energy, so counts and shares are approximate.", "A shell's centre is the mean energy of the middle 80% of its filled states, over all its element's atoms, and its marks are the means around their 10% and 90% points. Its count includes its share of the bonds, so a formally empty shell has one too.", "Energies are from the Fermi level, and states are counted down to −17 eV. A shell may have gaps between its marks, so its centre is a mean and needn't be a level. Weight in a distant band can pull a mark far out, and the centre too.", "Densities of states are of both spins, and are converged to about 5%, except beside narrow peaks and in dips. Those at the Fermi level are averaged over about 0.1 eV, so beside a steep edge they take in its tail.", "The rest of the states lies in shells that aren't named, such as most elements' outer s, or in no orbital, as between the atoms. Most metals' empty p shells aren't projected on, so their neighbours' counts and shares take in part of that weight."], "values": {"filled_shells": {"Zr 4d": {"electrons_per_atom": 2.9, "centre_eV": -2.86, "lower_mark_eV": null, "upper_mark_eV": -0.5}, "Al 3p": {"electrons_per_atom": 2.2, "centre_eV": -1.83, "lower_mark_eV": -5.2, "upper_mark_eV": -0.6}, "C 2p": {"electrons_per_atom": 3.3, "centre_eV": -3.25, "lower_mark_eV": -4.4, "upper_mark_eV": -2.4}, "S 3p": {"electrons_per_atom": 4.6, "centre_eV": -5.05, "lower_mark_eV": -6.5, "upper_mark_eV": -3.0}}, "states_at_the_fermi_level_per_eV_per_atom": 0.23, "mean_states_per_eV_per_atom_in_ranges_from_the_fermi_level": {"−1.5 to 0 eV": 0.5, "−0.3 to 0 eV": 0.3, "0 to 0.3 eV": 0.21, "0 to 1.5 eV": 0.33}, "shares_at_the_fermi_level_percent": {"Zr 4d": 82, "Al 3p": 7, "C 2p": 3, "S 3p": 1, "the rest": 7}, "states_at_the_fermi_level_per_eV_per_atom_of_its_element": {"Zr 4d": 0.37, "Al 3p": 0.13, "C 2p": 0.024, "S 3p": 0.022}}, "structure": {"cell": {"a": 3.376, "c": 13.346}, "sites": [["Zr", "2g", 0, 0, 0.3623], ["Zr", "2h", "1/3", "2/3", 0.1757], ["Al", "1a", 0, 0, 0], ["C", "2i", "2/3", "1/3", 0.2694], ["S", "1d", "1/3", "2/3", 0.5]], "relaxed_in": "r²SCAN", "starting_structure": "a calculated one from the Open Quantum Materials Database"}, "ground_state": {"method": "r²SCAN", "program": "our DFT code", "energy_above_hull_meV_per_atom": 22, "magnetic_order": "none"}, "notes_on_the_results": {"notes": ["Part of Zr 4d lies far down, among the s bands, which pull its lower mark down to −8.1 eV, so that isn't given as a value.", "Within 1.5 eV of the Fermi level the density of states, per eV and atom and averaged over about 0.1 eV, is highest (0.88) at −1.20 eV. It stays above half of that from −1.43 to −0.53 eV. Within 1.5 eV of the Fermi level it is lowest (0.19) at +0.30 eV."]}, "run_times": {"this_property": ["Our DFT code, r²SCAN single point with density of states (8 atoms, 432 k-points, 2,420-point k-mesh for the density of states): 37 s on 4 vCPUs (AMD EPYC)."]}}